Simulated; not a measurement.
{"formula": "LiGd2OsO6", "space_group": "P2_1/c", "property": "Mössbauer parameters", "of": {"nucleus": "155Gd"}, "method": {"name": "r²SCAN", "program": "dft", "known_error": "In our tests its isomer shifts missed 17 measured ones by 0.02 mm/s on average, of a range of 0.7."}, "notes": ["The parameters are for atoms at rest. Velocities are for the γ ray of 86.5 keV. The coupling is eQVzz, for the ground level's tabulated quadrupole moment Q of +1270 mb (Stone, IAEA, INDC(NDS)-0833, 2021).", "The isomer shift is against a source in SmPd₃, from the density at the nucleus by a straight line that is fitted to the measured shifts of 17 sites. Thirteen of those sites are in closely related silicides, and none is in an oxide. In our tests on three metals, Vzz was 0.4 to 1.6 times the measured one.", "Spin–orbit coupling is left out, which can move the gradients at and beside Gd and Os. In our tests it moved some heavy elements' by next to nothing, and Bi's in Bi₂Se₃ by over half.", "The gradients are those of the magnetic state, whose order, uneven filling of the orbitals or slight distortion can give a site a gradient or an asymmetry that the structure's symmetry forbids.", "A range runs over a site's atoms, which the magnetic state makes differ.", "The remaining notes are on the crystal's structure and ground state.", "A non-collinear magnetic order, of which none was calculated, may be lower.", "With spin–orbit coupling a gap in r²SCAN is usually too narrow, so it needn't be nearer the real one than the gap without.", "The magnetic orders were compared without spin–orbit coupling, which is strong on Os, and can change which is lowest.", "r²SCAN can choose the wrong magnetic order, or give one to a crystal that really has none."], "caution": "The crystal's structure or ground state is in some doubt; see the notes after the results.", "structure": {"cell": {"a": 5.337, "b": 5.733, "c": 9.244, "beta": 124.49}, "sites": [["Li", "2a", 0, 0, 0], ["Gd", "4e", 0.2293, 0.0759, 0.7486], ["Os", "2d", 0.5, 0, 0.5], ["O", "4e", 0.1461, 0.182, 0.448], ["O", "4e", 0.2658, 0.708, 0.4409], ["O", "4e", 0.366, 0.0381, 0.2553]], "relaxed_in": "r²SCAN", "starting_structure": "a guess, made by putting other elements into another crystal's structure, and relaxing or resizing it with learned potentials"}, "values": {"sites": {"Gd": {"isomer_shift_mm_per_s": 0.56, "quadrupole_coupling_mm_per_s": -6.29, "Vzz_1e21_V_per_m2": -14.3, "asymmetry": {"from": 0.37, "to": 0.43}, "Vzz_axis": "towards a neighbouring O"}}}, "ground_state": {"method": "r²SCAN", "program": "dft", "energy_above_hull_meV_per_atom": 0, "magnetic_order": "antiferromagnetic"}, "notes_on_the_results": {"notes": ["No hyperfine field is given, since in our tests at Eu and Gd its contact part was 3 to 8 times the whole measured field.", "The remaining notes are on the crystal's structure and ground state.", "In rougher runs, whose k-points may differ, another magnetic order lies only 2.3 meV per Gd or Os atom above the one that is given, and has a gap in r²SCAN that is about 0.3 eV narrower.", "The ground state's band edges weren't searched for again with spin–orbit coupling, so its gap with that may be too wide.", "Without a U, the gap in r²SCAN of a compound with moments on an open d shell can be several times too narrow."]}, "run_times": {"this_property": ["r²SCAN single point with electric field gradients (40 atoms, 96 k-points, spin-polarised): 2.6 min on 16 vCPUs (Intel Xeon)."]}}